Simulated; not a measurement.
{"formula": "MgTe0.889Se0.111", "space_group": "F-43m", "property": "random alloy", "of": {"alloy": "MgTe1-xSex", "x": 0.111}, "method": {"name": "r²SCAN+rVV10 on a special quasirandom cell of 90 atoms, at 0 K and without the entropy of mixing; the gap is HSE06's without spin–orbit coupling, self-consistent on one k-point, plus what a dense mesh adds in the end members, and with degenerate band edges averaged", "program": "The DFT code, and icet 4.0 for the arrangement", "known_error": "In our tests on 14 alloys of tetrahedral semiconductors, the gap (with spin–orbit coupling, where that was calculated) was on average 0.2 eV narrower than the measured one (mostly at low temperature); outside the nitrides the bowing was on average 0.1 eV off, and usually too small; and six alloys' interaction parameters lay on average 0.03 eV from those fitted to phase diagrams, usually above."}, "notes": ["Among measured and predicted phases the hull is of MgTe (P6_3mc) and MgSe (Fm-3m), and lies 3 meV per atom below the end members in this structure, from which the mixing energy is taken.", "The distances are means over each shared site's 4 nearest atoms.", "The formation energy is relative to hcp Mg, trigonal Te and trigonal Se."], "values": {"band_gap_eV": 3.22, "band_gap_with_spin_orbit_eV": 2.98, "gap_type": "direct", "valence_top_at": "Γ", "conduction_bottom_at": "Γ", "gaps_to_the_conduction_edge_at_other_points_eV": {"X": 3.52}, "bowing_at_this_x_eV": 1.55, "end_members_gaps_in_this_structure_eV": {"MgTe": 3.33, "MgSe": 3.67}, "mixing_energy_meV_per_atom": 5.7, "interaction_parameter_eV_per_shared_site": 0.114, "formation_energy_eV_per_atom": -1.07, "density_g_per_cm3": 3.75, "volume_Å3_per_atom": 32.47, "volume_above_vegards_law_percent": -0.2, "mean_nearest_neighbour_distances_Å": {"Mg–Te": 2.78, "Mg–Se": 2.61}}, "structure": {"cell": {"a": 6.381}, "sites": [["Mg", "4a", 0, 0, 0], [{"Te": 0.889, "Se": 0.111}, "4c", 0.25, 0.25, 0.25]], "relaxed_in": "r²SCAN+rVV10", "starting_structure": "one between the relaxed MgTe and MgSe, both begun in the structure of MgTe, which is a calculated one from the Open Quantum Materials Database"}, "ground_state": {"method": "r²SCAN+rVV10", "program": "dft", "energy_above_hull_meV_per_atom": 9}, "notes_on_the_results": {"notes": ["The gap with spin–orbit coupling is HSE06's, less the 0.24 eV that the coupling takes from r²SCAN+rVV10's gap in this cell.", "The structure is the supercell's average, in MgTe's symmetry, and the atoms lie up to 0.23 Å from its sites. A learned potential took the relaxation's first steps, and DFT finished it."]}, "run_times": {"this_property": ["r²SCAN+rVV10 single point, 3 runs (2 atoms): from 2 s (5×5×5 k-mesh) to 6 s (8×8×8 k-mesh) on 4 vCPUs, summing to 12 s.", "r²SCAN+rVV10 relaxation (2 atoms, 5×5×5 k-mesh, 4 steps): 3 s on 4 vCPUs (Intel Xeon 6975P-C).", "r²SCAN+rVV10 single point with band energies, 2 runs (2 atoms, 5×5×5 k-mesh): 2 s (bands at 47 k-points) and 2 s (bands at 11 k-points) on 4 vCPUs (AMD EPYC).", "r²SCAN+rVV10+SOC single point with band energies, 2 runs (2 atoms, 5×5×5 k-mesh): 3 s (bands at 8 k-points) and 3 s (with a search for the band edges over many further k-points) on 4 vCPUs (AMD EPYC).", "The learned potential PET-MAD, first guess at the structure, which DFT may not use (2 atoms): 12 s on 4 vCPUs (AMD EPYC).", "r²SCAN+rVV10 single point, 4 runs (2 atoms): from 4 s (9×9×9 k-mesh) to 10 s (360 k-points) on 4 vCPUs, summing to 27 s.", "r²SCAN+rVV10 relaxation (2 atoms, 6×6×6 k-mesh, 4 steps): 5 s on 4 vCPUs (Intel Xeon).", "r²SCAN+rVV10 relaxation (90 atoms, 2×2×2 k-mesh, 4 steps): 3.1 min on 16 vCPUs (Intel Xeon).", "r²SCAN+rVV10 single point with band energies, 4 runs (2 atoms): from 3 s (6×6×6 k-mesh, bands at 2 k-points) to 5 s (45 k-points, bands at 3 k-points) on 4 vCPUs (Intel Xeon), summing to 16 s.", "r²SCAN+rVV10 single point with band energies (90 atoms, 1 k-point, bands at 4 k-points): 38 s on 16 vCPUs (Intel Xeon).", "The learned potential PET-MAD, relaxations of the shaken end members, with the choice of their supercell (90 atoms): 52 s on 4 vCPUs (AMD EPYC).", "HSE06 single point with band energies, 4 runs (2 atoms, bands at 3 k-points): from 6 s (4×4×4 k-mesh) to 11 s (45 k-points) on 16 vCPUs (Intel Xeon), summing to 32 s.", "icet and the learned potential PET-MAD, search for a special quasirandom structure, and its relaxation to start DFT from (90 atoms): 26 s on 4 vCPUs (AMD EPYC).", "r²SCAN+rVV10+SOC single point with band energies, 2 runs (2 atoms, 45 k-points, bands at 3 k-points): 7 to 8 s each on 4 vCPUs (Intel Xeon).", "r²SCAN+rVV10+SOC single point with band energies (90 atoms, 1 k-point, bands at 1 k-point): 2.7 min on 16 vCPUs (Intel Xeon).", "HSE06 single point with unfolded bands (90 atoms, 1 k-point, bands at 2 k-points): 37 min on 32 vCPUs (Intel Xeon).", "Together these used 22 vCPU-hours.", "Of these, the runs added for a random alloy's supercell (methods run: r²SCAN+rVV10, a learned potential, HSE06, r²SCAN+rVV10+SOC) used 22 vCPU-hours.", "A calculation may also rest on runs that weren't added for it.", "Its runs, timed or not, include those on its pure end members."]}}